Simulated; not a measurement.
{"formula": "KSbBrF3", "space_group": "P-1", "property": "Mössbauer parameters", "of": {"nucleus": "121Sb"}, "method": {"name": "r²SCAN", "program": "dft", "known_error": "In our tests its isomer shifts missed 16 measured ones by 0.5 mm/s on average, and its quadrupole couplings missed 83 measured ones of various elements, three of them Sb's, by 10% in the median."}, "notes": ["The parameters are for atoms at rest. Velocities are for the γ ray of 37.13 keV. The coupling is eQVzz, for the ground level's tabulated quadrupole moment Q of −543 mb (Stone, IAEA, INDC(NDS)-0833, 2021).", "The isomer shift is against InSb, from the density at the nucleus by a straight line that is fitted to the measured shifts of 16 sites. In our tests that line put InSb itself at +0.47 mm/s, and not at zero. How well it ranks similar crystals hasn't been tested.", "Spin–orbit coupling is left out, which can move the gradients at and beside Sb. In our tests it moved some heavy elements' by next to nothing, and Bi's in Bi₂Se₃ by over half.", "The remaining notes are on the crystal's structure and ground state.", "The gap of a halide in r²SCAN is typically 25 to 35% too narrow, by our tests."], "values": {"sites": {"Sb": {"isomer_shift_mm_per_s": -6.06, "quadrupole_coupling_mm_per_s": 13.1, "Vzz_1e21_V_per_m2": -29.9, "asymmetry": 0.33, "Vzz_axis": "at 41° to its shortest bond (to F)"}}}, "structure": {"cell": {"a": 4.372, "b": 7.451, "c": 8.77, "alpha": 109.24, "beta": 100.47, "gamma": 104.58}, "sites": [["K", "2i", 0.0204, 0.1964, 0.3579], ["Sb", "2i", 0.3037, 0.6686, 0.2112], ["Br", "2i", 0.4344, 0.2688, 0.0791], ["F", "2i", 0.2144, 0.2456, 0.6896], ["F", "2i", 0.2961, 0.6219, 0.421], ["F", "2i", 0.3999, 0.9618, 0.3206]], "relaxed_in": "r²SCAN", "starting_structure": "a calculated one from the Open Quantum Materials Database"}, "ground_state": {"method": "r²SCAN", "program": "dft", "energy_above_hull_meV_per_atom": 0, "magnetic_order": "none"}, "notes_on_the_results": {"notes": ["By Löwdin's projections, Sb's valence shell holds 1.78 s and 1.65 p electrons, of which the p orbital along the axis of Vzz holds 0.67 electrons, and the two across it 0.49 each on average. These counts move charge from anions to cations, so they compare only between sites with like neighbours, and to about 0.03 electron. In our tests an imbalance of under 0.2 electron followed the gradient poorly. In a few test crystals an s electron was worth about −19 mm/s of shift, and a p electron +1."]}, "run_times": {"this_property": ["r²SCAN single point with electric field gradients (12 atoms, 168 k-points): 9 s on 16 vCPUs (Intel Xeon).", "r²SCAN single point (12 atoms, 168 k-points): 11 s on 16 vCPUs (AMD EPYC).", "Together these used 5.3 vCPU-minutes."]}}